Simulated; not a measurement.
{"formula": "Sc2SiP", "space_group": "Cmcm", "property": "electric field gradients and quadrupole couplings", "method": {"name": "r²SCAN", "program": "dft", "known_error": "In our tests on 74 crystals, 83 quadrupole couplings of various elements lay typically 10% from the measured ones, and within 25% four times in five, though small ones can be far off."}, "notes": ["The gradients are for atoms at rest. Vzz is the tensor's principal value of largest size. A coupling is the size of eQVzz/h, for the isotope's tabulated quadrupole moment Q (Stone, IAEA, INDC(NDS)-0833, 2021). A site's number counts its element's sites in the structure's order."], "caution": "Some of these results are doubtful; see the notes after them.", "structure": {"cell": {"a": 3.897, "b": 20.636, "c": 3.7}, "sites": [["Sc", "4c", 0, 0.0653, 0.25], ["Sc", "4c", 0, 0.3139, 0.25], ["Si", "4c", 0, 0.4609, 0.25], ["P", "4c", 0, 0.1877, 0.25]], "relaxed_in": "r²SCAN", "starting_structure": "a calculated one from the Alexandria database"}, "values": {"sites": {"Sc1": {"Vzz_1e21_V_per_m2": -1.8, "asymmetry": 0.16, "Vzz_axis": "along b (towards a neighbouring P)", "isotope": "45Sc", "quadrupole_coupling_size_MHz": 9.59, "highest_NQR_line_MHz": 2.05}, "Sc2": {"Vzz_1e21_V_per_m2": 0.66, "asymmetry": 0.17, "Vzz_axis": "along b (towards a neighbouring P)", "isotope": "45Sc", "quadrupole_coupling_size_MHz": 3.53, "highest_NQR_line_MHz": 0.754}, "Si": {"Vzz_1e21_V_per_m2": -3.27, "asymmetry": 0.11}, "P": {"Vzz_1e21_V_per_m2": -1.95, "asymmetry": 0.12}}}, "ground_state": {"method": "r²SCAN", "program": "dft", "energy_above_hull_meV_per_atom": 16, "magnetic_order": "none"}, "notes_on_the_results": {"notes": ["At Si and P, a coarser mesh of k-points may change the gradient by up to a quarter, or by 0.04 × 10²¹ V/m² where it is small."]}, "run_times": {"this_property": ["r²SCAN single point with electric field gradients, 2 runs (8 atoms): 10 s (1,248 k-points) and 14 s (2,700 k-points) on 16 vCPUs (AMD EPYC)."]}}